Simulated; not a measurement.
{"formula": "Ba2Pt4CuGe3", "space_group": "P-4m2", "property": "plasma frequency and Fermi velocity", "method": {"name": "r²SCAN", "program": "The DFT code and BoltzTraP2 26.3.1", "known_error": "In our tests on 28 metals, its plasma frequencies missed the measured ones by 13% in the median and were mostly too high, most of all in the magnets Fe and FeSn, at 1.7 and 2.6 times the measured."}, "notes": ["BoltzTraP2 interpolated the bands from 252 irreducible k-points. The sums over the Fermi surface are at 300 K, without spin–orbit coupling. The plasma frequency is Drude's, unscreened. All electrons are taken to have one mean free path λ, which isn't calculated. Correlations that make electrons heavier are left out."], "structure": {"cell": {"a": 4.476, "c": 10.266}, "sites": [["Ba", "2g", 0, 0.5, 0.2569], ["Pt", "1a", 0, 0, 0], ["Pt", "1b", 0.5, 0.5, 0], ["Pt", "2g", 0, 0.5, 0.6243], ["Cu", "1c", 0.5, 0.5, 0.5], ["Ge", "1d", 0, 0, 0.5], ["Ge", "2g", 0, 0.5, 0.8794]], "relaxed_in": "r²SCAN", "starting_structure": "a calculated one from the Alexandria database"}, "values": {"plasma_frequency_eV": 4.29, "rms_fermi_velocity_1e5_m_per_s": 5.34, "resistivity_times_mean_free_path_1e-16_ohm_m2": 14.7, "lowest_plasma_frequency_eV": 3.02, "highest_plasma_frequency_eV": 4.8, "resistivity_times_mean_free_path_along_best_axis_1e-16_ohm_m2": 11.7, "resistivity_times_mean_free_path_along_worst_axis_1e-16_ohm_m2": 30.8}, "ground_state": {"method": "r²SCAN", "program": "dft", "energy_above_hull_meV_per_atom": 67, "magnetic_order": "none"}, "notes_on_the_results": {"notes": ["The plasma frequency is 4.80 eV in the ab plane and 3.02 along c, with a root mean square of 4.29. On their own k-mesh, these sums have 0.51 states per eV and atom at the Fermi level.", "The resistivity times λ is 11.7 × 10⁻¹⁶ Ω m² in the ab plane and 30.8 along c, with a harmonic mean of 14.7."]}, "run_times": {"this_property": ["r²SCAN single point with band energies (10 atoms, 256 k-points, bands at 50 k-points): 35 s on 4 vCPUs (AMD EPYC).", "r²SCAN single point with band energies, 4 runs (10 atoms, 256 k-points): from 17 s (bands at 252 k-points) to 36 s (bands at 320 k-points) on 16 vCPUs (AMD EPYC), summing to 1.8 min.", "BoltzTraP2, band interpolation and Boltzmann transport, 3 runs (10 atoms, 8 bands): from 4 s (50 irreducible k-points) to 7 s (252 irreducible k-points) on 4 vCPUs (AMD EPYC), summing to 17 s.", "Together these used 31 vCPU-minutes."]}}